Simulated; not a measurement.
{"formula": "Na2AgZrF8", "space_group": "Cmmm", "property": "magnetic ground state among collinear orders", "method": {"name": "r²SCAN", "program": "dft", "known_error": "On insulators without a U in our tests, it told rightly whether a magnet has a net moment or is an antiferromagnet in 124 of 135, missed measured ordered moments by 0.4 μB on average, and gave an order to 9 of 22 that really have none. Its competing phases and elements may have used any of our builds. Put on one zero, their energies agreed within 0.13 meV per atom in nine of ten, but about one magnetic run in fifty ended in another state."}, "notes": ["The moments are spins alone, and a site's is that within a sphere whose radius is about 0.4 of its atom's shortest bond.", "A label such as F1 counts that element's sites, in the structure's order."], "caution": "Some of these results are doubtful; see the notes after them.", "values": {"magnetic_order": "antiferromagnetic", "kind_of_order_is_decided_in_this_method": true, "net_moment_μB_per_formula_unit": 0.0, "site_moments_μB": {"Ag": [0.53, -0.53], "F1": [0.13, -0.13]}, "list_of_orders": [{"order": "the ground state's order (spins opposed in half of the Ag–Ag pairs at 5.02 Å and all at 7.02 Å)", "energy_meV_per_magnetic_atom": -5.8}, {"order": "spins opposed in half of the Ag–Ag pairs at 5.02 Å and none at 7.02 Å", "energy_meV_per_magnetic_atom": -3.9}, {"order": "spins opposed in all of the Ag–Ag pairs at 5.02 Å and all at 7.02 Å", "energy_meV_per_magnetic_atom": -2.0}, {"order": "spins opposed in none of the Ag–Ag pairs at 5.02 Å and all at 7.02 Å", "energy_meV_per_magnetic_atom": -1.9}, {"order": "parallel spins", "energy_meV_per_magnetic_atom": 0}]}, "structure": {"cell": {"a": 6.938, "b": 7.244, "c": 7.018}, "sites": [["Na", "4k", 0, 0, 0.245], ["Ag", "2b", 0.5, 0, 0], ["Zr", "2c", 0.5, 0, 0.5], ["F", "4g", 0.2108, 0, 0], ["F", "4h", 0.2112, 0, 0.5], ["F", "8n", 0, 0.3128, 0.2855]], "relaxed_in": "r²SCAN", "starting_structure": "a calculated one from the Alexandria database"}, "ground_state": {"method": "r²SCAN", "program": "dft", "energy_above_hull_meV_per_atom": 53}, "notes_on_the_results": {"notes": ["By their coarse meshes of k-points, the list's energies can be several meV off.", "Spins are opposed in half of the Ag–Ag pairs at 5.02 Å and in all at 6.94 Å. The spins form alternating (111) layers, 4.1 Å apart.", "This is the lowest state found from seven collinear starts. The list's distances and energies, per Ag, are from rougher runs with fewer k-points, on the structure relaxed from parallel spins. With the full k-points, and relaxed only where that promised a gain, this state lies 5.7 meV per Ag below parallel spins. Relaxing this order promised next to no gain, so its structure is the one to which the parallel start relaxed. The list leaves out further states, from −0.1 up.", "Without a U, the gap in r²SCAN of a compound with moments on an open d shell can be several times too narrow."]}}